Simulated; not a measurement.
{"formula": "NbVSnC", "space_group": "P-3m1", "property": "Bader charges", "method": {"name": "r²SCAN, with Bader's analysis of the density", "program": "our DFT code", "known_error": "In our tests on over 100 crystals, our DFT code's and VASP's mean charges of an element differed by 0.01 e in the median, and by about 0.3 e at most, in perchlorates, where our DFT code's match a calculation with all the electrons."}, "notes": ["A Bader charge is not an oxidation state: in a salt it's usually smaller, and in an alloy it also counts how the atoms share the space.", "Our own script averages the atoms' charges, and gives any maximum of the density on a bond between two like atoms of a non-metal or metalloid to those atoms.", "Electrons between the atoms, as in an electride, count as an atom's unless the density has a maximum there.", "The values leave out spin–orbit coupling.", "The remaining notes are on the crystal's structure and ground state.", "r²SCAN puts grey tin, the reference for Sn, about 0.1 eV per atom too far below white tin, the metal (against the real difference in Mehl et al., arXiv:2010.07168). So a metal's formation energy can be about 0.1 eV too high for each Sn atom, as our fit to measured intermetallics also finds, with a wide scatter. That changes its energy above the hull only where elemental Sn is a competing phase."], "caution": "The crystal's structure or ground state is in some doubt; see the notes after the results.", "structure": {"cell": {"a": 3.193, "c": 13.36}, "sites": [["Nb", "2d", "1/3", "2/3", 0.0877], ["V", "2d", "1/3", "2/3", 0.43], ["Sn", "2d", "1/3", "2/3", 0.7361], ["C", "1a", 0, 0, 0], ["C", "1b", 0, 0, 0.5]], "relaxed_in": "r²SCAN", "starting_structure": "a calculated one, made by putting other elements into a structure from the Materials Project or the Crystallography Open Database and relaxing it with the learned potential PET-OMat"}, "values": {"mean_charges_e": {"Nb": 1.26, "V": 1.22, "Sn": -0.63, "C": -1.86}, "mean_basin_volumes_Å3": {"Nb": 13.7, "V": 9.8, "Sn": 23.8, "C": 11.6}}, "ground_state": {"method": "r²SCAN", "program": "our DFT code", "energy_above_hull_meV_per_atom": 34, "magnetic_order": "antiferromagnetic", "kind_of_order_is_decided_in_this_method": false}, "notes_on_the_results": {"notes": ["The remaining notes are on the crystal's structure and ground state.", "The magnetic order is undecided, since the lowest states are too close to rank with confidence. Only some starts reach its moments, and DFT often gives such a metal moments that the real one lacks, so this one's may not be real."]}, "run_times": {"this_property": ["Our DFT code, r²SCAN single point with Bader charges (16 atoms, 486 k-points, spin-polarised): 33 s on 16 vCPUs (AMD EPYC)."]}}